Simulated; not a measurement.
{"formula": "Li5MoO5", "space_group": "C2/m", "property": "magnetic ground state among collinear orders", "method": {"name": "r²SCAN+U (U = 2.7 eV on Mo)", "program": "dft", "known_error": "On oxides and halides with a U in our tests, it told rightly whether a magnet has a net moment or is an antiferromagnet in 158 of 184, missed measured ordered moments by 0.3 μB on average, and gave an order to 10 of 11 that really have none. Its competing phases and elements may have used any of our builds. Put on one zero, their energies agreed within 0.13 meV per atom in nine of ten, but about one magnetic run in fifty ended in another state."}, "notes": ["The moments are spins alone, and a site's is that within a sphere whose radius is about 0.4 of its atom's shortest bond. That holds only a third to three quarters of a 4d or 5d ion's spin.", "A label such as O2 counts that element's sites, in the structure's order.", "The gap in r²SCAN+U may be too narrow, but a U on Mo or W can also open a gap in a crystal that is really a metal.", "A U can give moments to a compound with one d electron that really has none, as it does the metal SrVO₃, and VO₂, whose ions really pair."], "caution": "Some of these results are doubtful; see the notes after them.", "structure": {"cell": {"a": 9.67, "b": 4.002, "c": 5.769, "beta": 110.9}, "sites": [["Li", "2a", 0, 0, 0], ["Li", "4i", 0.2892, 0, 0.1659], ["Li", "4i", 0.3148, 0, 0.6341], ["Mo", "2c", 0, 0, 0.5], ["O", "2d", 0, 0.5, 0.5], ["O", "4i", 0.1455, 0, 0.3217], ["O", "4i", 0.1575, 0, 0.8127]], "relaxed_in": "r²SCAN+U (U = 2.7 eV on Mo)", "starting_structure": "a calculated one from the Alexandria database"}, "values": {"magnetic_order": "antiferromagnetic", "kind_of_order_is_decided_in_this_method": true, "net_moment_μB_per_formula_unit": 0.0, "site_moments_μB": {"Mo": [0.5, -0.5], "O2": [0.03, -0.03]}, "list_of_orders": [{"order": "the ground state's order (spins opposed in all of the Mo–Mo pairs at 3.94 Å, half at 5.22 Å and none at 5.76 Å)", "energy_meV_per_magnetic_atom": -40}, {"order": "spins opposed in all of the Mo–Mo pairs at 3.94 Å, half at 5.22 Å and all at 5.76 Å", "energy_meV_per_magnetic_atom": -40}, {"order": "spins opposed in none of the Mo–Mo pairs at 3.94 Å, all at 5.22 Å and none at 5.76 Å", "energy_meV_per_magnetic_atom": -3.1}, {"order": "spins opposed in none of the Mo–Mo pairs at 3.94 Å, none at 5.22 Å and all at 5.76 Å", "energy_meV_per_magnetic_atom": -2.6}, {"order": "parallel spins", "energy_meV_per_magnetic_atom": 0}]}, "ground_state": {"method": "r²SCAN+U", "program": "dft", "energy_above_hull_meV_per_atom": 7}, "notes_on_the_results": {"notes": ["By their coarse meshes of k-points, the list's energies can be several meV off.", "Spins are opposed in all of the Mo–Mo pairs at 4.00 Å and in half at 5.23 Å. The spins form alternating (110) layers, 3.7 Å apart. The pairs that O bridges at over 140° are Mo–O–Mo at 4.00 Å (180°), all opposed.", "This is the lowest state found from seven collinear starts. The list's distances and energies, per Mo, are from rougher runs with fewer k-points, on the structure relaxed from parallel spins. With the two compared states relaxed and with the full k-points, this state lies 108 meV per Mo below parallel spins. The list leaves out further states, from +0.2 up. In the list, the states at −3.1, −2.6 and 0 are metals.", "This order ends lower than in the list, after a relaxation that strains the crystal by up to 2.1% and shifts atoms by up to 0.06 Å.", "The electrons with a U may settle in several states, and this is the lowest that a search found in this cell."]}}